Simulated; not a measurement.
{"formula": "Mg3Ga", "space_group": "P6_3/mmc", "property": "optical response and colour of a metal", "method": {"name": "r²SCAN", "program": "dft", "known_error": "In our tests on 21 metals, its reflectance near 633 nm missed the measured one by 4 percentage points in the median, but by 19 to 28 in copper, TiN and AuAl₂, and in an earlier test by 38 in VN."}, "notes": ["The spectrum is that of independent particles, without local fields or spin–orbit coupling. The free electrons' damping isn't calculated, but taken as 0.1 eV. The transitions between bands are smeared by 0.1 eV, and their lifetimes, which would smooth peaks and dips, are left out.", "A reflectance is a flat surface's at normal incidence, and the colour is that of its mirror reflection in daylight. They and ε are means over polarisations. The film is free-standing and has that mean ε, and the sunlight is AM1.5G. The sphere is far smaller than the wavelength, and a value for a range is a mean over photon energy. The dip is the lowest clear local minimum from 390 to 750 nm, and its place is only rough.", "The lowest plasmon is taken as the first energy at which ε₁ rises through zero with an ε₂ under 2, or under 5 if that zero is sharp. The strongest peak of energy loss can lie far higher. Over 8 eV ε₁ often grazes zero, so the plasmon can be many eV wide, and another zero could have counted. Its energy hasn't been tested against measurement."], "values": {"unscreened_plasma_energy_of_free_electrons_eV": 6.89, "least_unscreened_plasma_energy_over_polarisations_eV": 6.77, "polarisation_of_plasmon_and_onset": "none, as they are those of the mean ε", "lowest_plasmon_eV": 12.25, "interband_onset_eV": null, "reflectance_percent": {"450 nm": 83, "550 nm": 80, "633 nm": 77, "650 nm": 76}, "permittivity_at_633_nm": {"ε1": -24, "ε2": 30}, "dip_in_reflectance": {"wavelength_nm": 650, "reflectance_percent": 76}, "interband_ε2": {"0.5 eV": 95, "0.75 eV": 72, "1 eV": 40, "1.25 eV": 40, "1.5 eV": 51, "2 eV": 29, "3 eV": 7.4, "5 eV": 1.2}, "plasmonic_quality_−ε1/ε2_at_633_nm": 0.8, "colour_CIELAB": {"L*": 92, "a*": -1, "b*": -2, "C*": 3}, "sunlight_absorbed_by_an_opaque_piece_percent": 20, "daylight_through_a_10_nm_film_percent": 12, "width_of_hyperbolic_range_eV": 0.0, "absorption_of_a_small_sphere_in_water_um2_per_um3": {"400 to 700 nm": 6.4, "700 to 1350 nm": 2.3}, "mean_interband_ε2_from_800_to_2500_nm": 56}, "structure": {"cell": {"a": 6.109, "c": 4.955}, "sites": [["Mg", "6h", 0.8303, 0.6606, 0.25], ["Ga", "2c", "1/3", "2/3", 0.25]], "relaxed_in": "r²SCAN", "starting_structure": "a calculated one from the Alexandria database"}, "ground_state": {"method": "r²SCAN", "program": "dft", "energy_above_hull_meV_per_atom": 36, "magnetic_order": "none"}, "notes_on_the_results": {"notes": ["The free electrons' plasma energy is 6.89 eV (6.8 across c and 7.1 along c). With the transitions between bands, the lowest plasmon lies at 12.25 eV, where the mean ε₁ rises through zero and ε₂, with the free electrons' part, is 0.08.", "Up to 8 eV, the mean ε₂ of the transitions between bands has a local peak of 53 at 1.4 eV. It is already over 1 at 0.3 eV, the lowest energy that is looked at, so no onset is given. A clear window, in which it stays under 1 just above the plasmon, is looked for only where the plasmon lies under 5 eV.", "At 633 nm, depending on the polarisation, it reflects 75% across c and 80% along c, a contrast of 6 points by the unrounded values.", "The absorption of a small sphere of it in water has no strong, clear peak between 0.5 and 5 eV, but rises to 101 μm² per μm³ by 5 eV. The sphere's plasmon needs ε₁ near −3.5 and a small ε₂."]}, "run_times": {"this_property": ["r²SCAN single point with independent-particle optics (8 atoms, 441 k-points, 93 bands, k·p interpolation between the k-points): 81 s on 4 vCPUs (Intel Xeon)."]}}